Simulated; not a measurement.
{"formula": "ZrIr6Al5", "space_group": "Cmmm", "property": "Bader charges", "method": {"name": "r²SCAN, with Bader's analysis of the density", "program": "our DFT code", "known_error": "In our tests on over 100 crystals, our DFT code's and VASP's mean charges of an element differed by 0.01 e in the median, and by about 0.3 e at most, in perchlorates, where our DFT code's match a calculation with all the electrons."}, "notes": ["Sites are numbered by element in the order of the structure's list, and are given only where an element's atoms differ by 0.05 e or more.", "A Bader charge is not an oxidation state: in a salt it's usually smaller, and in an alloy it also counts how the atoms share the space.", "Our own script averages the atoms' charges, and gives any maximum of the density on a bond between two like atoms of a non-metal or metalloid to those atoms.", "Electrons between the atoms, as in an electride, count as an atom's unless the density has a maximum there.", "The values leave out spin–orbit coupling."], "structure": {"cell": {"a": 4.182, "b": 12.563, "c": 6.519}, "sites": [["Zr", "2a", 0, 0, 0], ["Ir", "4l", 0, 0.5, 0.266], ["Ir", "8n", 0, 0.1696, 0.259], ["Al", "2d", 0, 0, 0.5], ["Al", "4i", 0, 0.3289, 0], ["Al", "4j", 0, 0.3342, 0.5]], "relaxed_in": "r²SCAN", "starting_structure": "a calculated one from the Alexandria database"}, "values": {"mean_charges_e": {"Zr": 1.8, "Ir": -2.13, "Al": 2.2}, "charges_of_unlike_sites_e": {"Al1": 2.24, "Al2": 2.12, "Al3": 2.25}, "mean_basin_volumes_Å3": {"Zr": 11.0, "Ir": 22.8, "Al": 4.6}}, "ground_state": {"method": "r²SCAN", "program": "our DFT code", "energy_above_hull_meV_per_atom": 51, "magnetic_order": "none"}, "run_times": {"this_property": ["Our DFT code, r²SCAN single point with Bader charges (12 atoms, 480 k-points): 41 s on 4 vCPUs (AMD EPYC)."]}}